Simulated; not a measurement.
{"formula": "Ca8PdPt5", "space_group": "I-4", "property": "orbital make-up of the electronic states", "method": {"name": "r²SCAN, with Löwdin's projections of the states", "program": "our DFT code", "known_error": "In our tests on 61 crystals, our DFT code and VASP agreed within 0.05 eV on a centre and 1 point on a share nine times in ten, but another choice of orbitals often changes a share by 10 to 60% of itself, and typically moves a centre by 0.1 eV, or by 0.3 for an early metal's d and 0.7 for a metal's p."}, "notes": ["Our DFT code projects the states on free atoms' orbitals, made orthogonal by Löwdin's method, and our own script averages over energy, so counts and shares are approximate.", "A shell's centre is the mean energy of the middle 80% of its filled states, over all its element's atoms, and its marks are the means around their 10% and 90% points. Its count includes its share of the bonds, so a formally empty shell has one too.", "Energies are from the Fermi level, and states are counted down to −12 eV. A shell may have gaps between its marks, so its centre is a mean and needn't be a level. Weight in a distant band can pull a mark far out, and the centre too.", "Densities of states are of both spins, and are converged to about 5%, except beside narrow peaks and in dips. Those at the Fermi level are averaged over about 0.1 eV, so beside a steep edge they take in its tail.", "The empty d shell of Ca is projected on for the shares, and not for the counts.", "The d shell of Ca is wide enough to take in part of the neighbours' states, so its weight at the Fermi level can be too high.", "These states are calculated without spin–orbit coupling, which would split Pt 5d."], "caution": "Some of these results are doubtful; see the notes after them.", "values": {"filled_shells": {"Pd 4d": {"electrons_per_atom": 9.8, "centre_eV": -2.68, "lower_mark_eV": -3.2, "upper_mark_eV": -2.2}, "Pt 5d": {"electrons_per_atom": 9.6, "centre_eV": -2.77, "lower_mark_eV": -3.3, "upper_mark_eV": -2.2}}, "states_at_the_fermi_level_per_eV_per_atom": 0.33, "mean_states_per_eV_per_atom_in_ranges_from_the_fermi_level": {"−1.5 to 0 eV": 0.2, "−0.3 to 0 eV": 0.29, "0 to 0.3 eV": 0.34, "0 to 1.5 eV": 0.48}, "shares_at_the_fermi_level_percent": {"Ca 3d": 43, "Pt 5d": 8, "Pd 4d": 1, "the rest": 48}, "states_at_the_fermi_level_per_eV_per_atom_of_its_element": {"Ca 3d": 0.25, "Pd 4d": 0.054, "Pt 5d": 0.074}}, "structure": {"cell": {"a": 8.725, "c": 8.755}, "sites": [["Ca", "8g", 0.0691, 0.3214, 0.9466], ["Ca", "8g", 0.0715, 0.1817, 0.3107], ["Pd", "2a", 0, 0, 0], ["Pt", "2c", 0, 0.5, 0.25], ["Pt", "8g", 0.1275, 0.2501, 0.629]], "relaxed_in": "r²SCAN", "starting_structure": "a calculated one from the Alexandria database"}, "ground_state": {"method": "r²SCAN", "program": "our DFT code", "energy_above_hull_meV_per_atom": 66, "magnetic_order": "none"}, "notes_on_the_results": {"notes": ["Within 1.5 eV of the Fermi level the density of states, per eV and atom and averaged over about 0.1 eV, is highest (0.79) at the upper end of that range. Unaveraged, it is under 0.002, as in a gap or a very light band, from about −1.08 to −0.83 eV.", "The rest of the states lies in shells that aren't named, such as most elements' outer s, or in no orbital, as between the atoms. At the Fermi level it is so large that the named shells are a poor description. Most metals' empty p shells aren't projected on, so their neighbours' counts and shares take in part of that weight."]}, "run_times": {"this_property": ["Our DFT code, r²SCAN single point with density of states, 2 runs (14 atoms, 6×6×6 k-mesh, 11×11×11 k-mesh for the density of states): 93 s to 2.2 min each on 16 vCPUs (Intel Xeon).", "Of these, the runs added for the analysis of the shells (methods run: r²SCAN) used 35 vCPU-minutes.", "Of these, the runs added for the analysis of the Fermi level (methods run: r²SCAN) used 25 vCPU-minutes.", "A calculation may also rest on runs that weren't added for it."]}}